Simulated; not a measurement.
{"series": "Guests put into the same voids of amorphous Ti₄₇N₃₃O₂₀, in which only the guest changes", "guest": "Pd", "host": "amorphous Ti₄₇N₃₃O₂₀", "what": "One extra Pd atom, put in turn into each cell's roomiest void and the roomiest that lies 4.5 Å or more from that, and the lowest way that was found out of the place in which it comes to rest. That can be the site of a host atom, which it has pushed away. These are single hops, often uphill or with neighbours moving too, and not a path across the film.", "method": "Plane-wave PAW DFT in our DFT code, in neutral cells at the host's own lattice, with a Gaussian smearing of 0.1 eV and no vibrational terms. r²SCAN relaxed the atoms to about 0.025 eV/Å, and ran climbing-image elastic bands to 0.06, at the one k-point (¼, ¼, ¼) and without the program's default test that a top has only one unstable direction. Its energies are single points with a search for lower electronic states, on a shifted 2×2×2 mesh, with a smooth cutoff centred on 540 eV, and are extrapolated to no smearing. PBEsol and RPBE have the same structures, scaled to the host's volume in that functional, with no relaxation or search of their own, so a very low barrier can come out negative. They start from r²SCAN's state, or for a foreign guest from V to Ni afresh, with a moment on it.", "search": "The learned potential PET-MAD-S 1.6 let the guest fall, up to six times, to any lower state that it found within 2 Å or behind a barrier under 0.3 eV. It then pulled it in up to 16 directions until it rested in a well 2 Å or more away, and relaxed up to six of those paths. r²SCAN ran up to four of the lowest. From r²SCAN's start, another learned potential then made bands to up to 32 points around the guest, and r²SCAN ran up to three of the lowest. Where r²SCAN met a lower start, both searches proposed again from there, for up to six rounds in all. r²SCAN's lowest band from the last start that moves the guest 1.8 Å or more is given, with any that ends in a well preferred.", "definitions": "The solution energy is the cell's with the guest, less the host's and that of an atom of the guest's element. Where the host relaxed to a lower state once the guest was taken out, that state is the reference (host_settled_by_eV). The barrier is the path's top over its start, and the top over the element is the sum of those two. Any settling of the glass along the path counts in its top and end. An element's reference is its crystal, relaxed in each functional: face-centred cubic Pd (μB an atom: 0.4 in r²SCAN, 0.2 in PBEsol, 0.4 in RPBE, though the real metal is no magnet). A rate is (kT/h) exp(−barrier/kT), with that prefactor assumed, for a guest that is already at the start. It ignores the hop back, and so is no rate of diffusion. Neighbours lie within 0.45 Å of the sum of the two covalent radii. Charges and volumes are Bader's, and are null where the program warned of unstable basins at or beside the guest, and for Be, whose charges proved erratic. Moments are Hirshfeld's, and in a host that is otherwise no magnet a small one on the cell alone may be an artefact. atoms_near lists those within 3.6 Å of the guest, by their x, y and z from it in Å. band is at the one k-point, and gives each image's distance of the guest from its start in Å, and its energy in eV. Of the other bands, an unfinished one was usually stopped as too high, so its top is no saddle, and one to no well ends under 0.05 eV below its top. band's_warnings are the program's own codes. estimated_change_at_a_relaxed_volume_eV comes from the pressures and the bulk modulus, and isn't included in any value.", "lab_check": "This missed its check. It rests on three loose measurements of Cu's activation energy, with a mark of 25% on average. The last probably includes the energy of solution, and our mean top over the element is 58% under it. We found no value that we could use for amorphous Ta–N, Ta–Si–N, Ti–Si–N, W–N or a carbide. In 32 scored cases in metallic glasses the same barrier was on average 53% off, and too low in all. So these single hops' barriers and rates shouldn't be taken for those of long-range diffusion. No solution energy was checked.", "known_errors": "Sites differ, so in nitrides and carbides a case's mean solution energy has a standard error of about 0.24 eV (34% of its typical size), and its mean barrier one of 0.23 eV (18%). In other hosts those are 0.16 eV (26%) and 0.18 eV (16%). A missed path leaves a barrier too high, and a missed site leaves a solution energy too high and usually its barrier too low. A settling of the glass that no run exposed counts as binding, and leaves a solution energy too low. The later rounds of the search lowered the first round's top by over 0.1 eV in 161 of 791 voids. In 5% of hops the motion across the top is chiefly the host's, so the barrier of the guest's own step may differ. In 15 cases, a search twice as hard from another seed moved 90 solution energies by a mean of 0.24 eV (31% of their mean size): 22 down and 14 up by over 0.1 eV, and at worst by 2.0. It moved 88 barriers by a mean of 0.29 eV (22% of their mean size): 22 down and 24 up by over 0.1 eV, and at worst by 2.5. It moved those 15 cases' mean barriers by a mean of 0.16 eV (12% of their mean size). Going from the one k-point to the mesh moved 1309 barriers of voids and vacancies by a mean of 0.05 eV (5% of their mean size), and a 3×3×3 mesh then moved 16 voids' barriers by a mean of 0.02 eV (1% of their mean size). VASP's r²SCAN, on the same structures, differed from 23 barriers by a mean of 0.005 eV (0.5% of their mean size). The test of a top's order left 13 voids' barriers unchanged, 12 of them in metallic glasses. Three more, in trial cells of nitrides, gave no comparison, as the repeat found a lower start. No larger cell was tried.", "the_host": {"cells": "3 periodic cells with no surface, chosen from four or five for a low energy and no strong Bragg peak, though so small a cell can be partly ordered or demixed. Learned potentials quenched them from the melt (NEP89, under 1 GPa, at about 400 K/ps; PET-MAD-S 1.6 at about 700 K/ps), with springs to keep hot anions from pairing. The learned PET-MAD-S 1.6 annealed each briefly and kept whichever of 400 or more local disturbances, swaps of unlike atoms among them, lowered it, and r²SCAN relaxed it to about zero stress. Such a glass can still settle further, and a deposited film can be more porous, less pure or crystalline.", "atoms_in_a_cell": {"N": 40, "O": 24, "Ti": 56}, "in_r²SCAN_without_spin": {"density_g_cm3": 4.66, "one_cell's_rough_bulk_modulus_GPa": 180, "states_at_the_Fermi_level_per_eV_and_atom": 0.39, "mean_Bader_charges_e": {"N": -1.72, "O": -1.32, "Ti": 1.79}}}, "over_the_voids": {"solution_energy_eV": {"count": 6, "mean": {"PBEsol": 1.11, "RPBE": 1.44}, "r²SCAN's_range": [0.22, 1.98], "r²SCAN's_standard_error": 0.27, "methods'_agreement_beyond_0.05_eV": {"on_each_member's_sign": {"agree": 6, "disagree": 0}, "on_each_pair's_order": {"agree": 14, "disagree": 1}}}, "barrier_eV": {"count": 6, "mean": {"PBEsol": 1.15, "RPBE": 1.12}, "r²SCAN's_range": [1.79], "r²SCAN's_standard_error": 0.21, "methods'_agreement_beyond_0.05_eV": {"on_each_member's_sign": {"agree": 6, "disagree": 0}, "on_each_pair's_order": {"agree": 13, "disagree": 0, "too_close_to_tell": 2}}}, "top_over_the_element_eV": {"count": 6, "mean": {"r²SCAN": 2.44, "PBEsol": 2.27, "RPBE": 2.57}, "r²SCAN's_range": [2.78], "r²SCAN's_standard_error": 0.15, "methods'_agreement_beyond_0.05_eV": {"on_each_member's_sign": {"agree": 6, "disagree": 0}, "on_each_pair's_order": {"agree": 12, "disagree": 1, "too_close_to_tell": 2}}}}, "voids": [{"cell": 1, "barrier_eV": {"PBEsol": 0.58, "RPBE": 0.4}, "end_over_start_eV": {"PBEsol": 0.42, "RPBE": 0.16}, "log10_of_the_hop's_rate_per_s": {"100 °C": {"r²SCAN": 4.6, "PBEsol": 5.1, "RPBE": 7.5, "spread": 2.9}, "400 °C": {"r²SCAN": 8.6, "PBEsol": 8.8, "RPBE": 10.2, "spread": 1.6}}, "in_r²SCAN": {"start's_distance_from_the_void_Å": 1.5, "at_the_start": {"neighbours": {"N": {"count": 1, "shortest_Å": 1.99, "mean_Å": 1.99}, "O": {"count": 1, "shortest_Å": 2.04, "mean_Å": 2.04}, "Ti": {"count": 7, "shortest_Å": 2.67, "mean_Å": 2.95}}, "charge_e": -0.07, "volume_Å³": 19.4, "moment_μB": 0.0, "cell's_moment_μB": 1.3}, "host_atoms_displaced_over_1_Å_at_the_start": {}, "rise_in_the_cell's_pressure_on_insertion_GPa": 1.12, "estimated_change_at_a_relaxed_volume_eV": {"solution_energy": -0.03, "barrier": -0.05}, "at_the_top": {"neighbours": {"N": {"count": 3, "shortest_Å": 2.18, "mean_Å": 2.3}, "O": {"count": 1, "shortest_Å": 2.11, "mean_Å": 2.11}, "Ti": {"count": 8, "shortest_Å": 2.46, "mean_Å": 2.96}}, "charge_e": 0.03, "volume_Å³": 17.2, "moment_μB": 0.0, "cell's_moment_μB": 0.4}, "moving_most_across_the_top": "the guest", "at_the_end": {"neighbours": {"N": {"count": 1, "shortest_Å": 2.01, "mean_Å": 2.01}, "O": {"count": 1, "shortest_Å": 2.08, "mean_Å": 2.08}, "Ti": {"count": 7, "shortest_Å": 2.4, "mean_Å": 2.88}}, "charge_e": -0.1, "volume_Å³": 18.0, "moment_μB": 0.0, "cell's_moment_μB": 0.5}, "jump_Å": 2.14, "neighbours_left_behind": 5, "other_atoms_that_moved_over_1_Å": ["O 1.2"], "band": [[0.0, 0.0], [0.4, 0.08], [1.0, 0.04], [1.1, 0.41], [1.3, 0.66], [1.6, 0.62], [2.1, 0.35]], "other_bands'_tops_eV": ["0.66", "1.06 (unfinished)", "1.22 (unfinished)"], "moved_with_spin": false, "rise_in_the_cell's_pressure_from_start_to_top_GPa": 0.81}}, {"cell": 1, "doubts": ["Some of these results are doubtful; see the notes after them."], "end_over_start_eV": {"r²SCAN": -0.49, "PBEsol": -0.43, "RPBE": -0.21}, "log10_of_the_hop's_rate_per_s": {"100 °C": {"r²SCAN": -6.1, "PBEsol": -3.4, "RPBE": -5.8, "spread": 2.7}, "400 °C": {"r²SCAN": 2.6, "PBEsol": 4.1, "RPBE": 2.8, "spread": 1.5}}, "in_r²SCAN": {"start's_distance_from_the_void_Å": 2.2, "at_the_start": {"neighbours": {"N": {"count": 2, "shortest_Å": 2.33, "mean_Å": 2.41}, "Ti": {"count": 8, "shortest_Å": 2.45, "mean_Å": 2.84}}, "charge_e": -0.72, "volume_Å³": 20.9, "moment_μB": 0.0, "cell's_moment_μB": 1.2}, "host_atoms_displaced_over_1_Å_at_the_start": {"N": 1}, "rise_in_the_cell's_pressure_on_insertion_GPa": 2.47, "estimated_change_at_a_relaxed_volume_eV": {"solution_energy": -0.13, "barrier": 0.06}, "at_the_top": {"neighbours": {"N": {"count": 2, "shortest_Å": 2.05, "mean_Å": 2.17}, "O": {"count": 1, "shortest_Å": 2.13, "mean_Å": 2.13}, "Ti": {"count": 8, "shortest_Å": 2.63, "mean_Å": 2.8}}, "charge_e": -0.27, "volume_Å³": 18.4, "moment_μB": 0.0, "cell's_moment_μB": 0.4}, "moving_most_across_the_top": "O, 4.2 Å from the guest", "at_the_end": {"neighbours": {"O": {"count": 1, "shortest_Å": 2.18, "mean_Å": 2.18}, "Ti": {"count": 7, "shortest_Å": 2.45, "mean_Å": 2.78}}, "charge_e": -0.6, "volume_Å³": 19.3, "moment_μB": 0.0, "cell's_moment_μB": 0.8}, "jump_Å": 5.81, "neighbours_left_behind": 10, "other_atoms_that_moved_over_1_Å": ["N 1.8", "O 1.7"], "band": [[0.0, 0.0], [1.1, 0.98], [1.6, 1.19], [1.8, 1.35], [1.7, 0.96], [1.8, 0.3], [2.7, 0.01], [3.7, 0.37], [4.8, -0.17], [5.7, -0.7], [5.8, -0.55]], "band's_warnings": ["neb_end_point"], "other_bands'_tops_eV": ["1.68", "1.90", "1.87 (unfinished)", "1.87 (unfinished)", "2.46 (unfinished)"], "moved_with_spin": false, "rise_in_the_cell's_pressure_from_start_to_top_GPa": -0.67}, "notes_on_the_results": {"doubts": ["The motion across the top is chiefly that of other atoms, so the barrier of the hopping atom's own step may differ."]}}, {"cell": 2, "solution_energy_eV": {"r²SCAN": 1.98, "PBEsol": 1.86, "RPBE": 2.22}, "barrier_eV": {"r²SCAN": 0.8, "PBEsol": 0.9, "RPBE": 0.78}, "top_over_the_element_eV": {"r²SCAN": 2.78, "PBEsol": 2.76, "RPBE": 3.01}, "end_over_start_eV": {"r²SCAN": 0.03, "PBEsol": 0.01, "RPBE": -0.01}, "log10_of_the_hop's_rate_per_s": {"100 °C": {"r²SCAN": 2.1, "PBEsol": 0.7, "RPBE": 2.3, "spread": 1.6}, "400 °C": {"r²SCAN": 7.2, "PBEsol": 6.4, "RPBE": 7.3, "spread": 0.9}}, "in_r²SCAN": {"start's_distance_from_the_void_Å": 0.8, "at_the_start": {"neighbours": {"O": {"count": 2, "shortest_Å": 2.3, "mean_Å": 2.38}, "Ti": {"count": 8, "shortest_Å": 2.57, "mean_Å": 2.86}}, "charge_e": -0.58, "volume_Å³": 19.8, "moment_μB": 0.0}, "host_atoms_displaced_over_1_Å_at_the_start": {}, "rise_in_the_cell's_pressure_on_insertion_GPa": 1.18, "estimated_change_at_a_relaxed_volume_eV": {"solution_energy": -0.03, "barrier": -0.01}, "at_the_top": {"neighbours": {"O": {"count": 3, "shortest_Å": 2.11, "mean_Å": 2.22}, "Ti": {"count": 5, "shortest_Å": 2.47, "mean_Å": 2.73}}, "charge_e": -0.01, "volume_Å³": 18.8, "moment_μB": 0.0, "cell's_moment_μB": 1.2}, "moving_most_across_the_top": "the guest", "at_the_end": {"neighbours": {"N": {"count": 1, "shortest_Å": 2.37, "mean_Å": 2.37}, "O": {"count": 1, "shortest_Å": 2.21, "mean_Å": 2.21}, "Ti": {"count": 6, "shortest_Å": 2.42, "mean_Å": 2.71}}, "charge_e": -0.45, "volume_Å³": 19.6, "moment_μB": 0.0, "cell's_moment_μB": 1.8}, "jump_Å": 3.35, "neighbours_left_behind": 8, "other_atoms_that_moved_over_1_Å": ["O 1.2"], "band": [[0.0, 0.0], [0.0, -0.03], [0.5, 0.22], [1.2, 0.85], [2.0, 0.46], [2.6, 0.31], [3.0, 0.24], [3.2, 0.12], [3.4, 0.09]], "band's_warnings": ["neb_end_point"], "other_bands'_tops_eV": ["0.86", "0.86", "0.86", "0.86", "1.73 (unfinished)"], "moved_with_spin": false, "rise_in_the_cell's_pressure_from_start_to_top_GPa": 0.18}}, {"cell": 2, "solution_energy_eV": {"r²SCAN": 0.22, "PBEsol": 0.18, "RPBE": 0.5}, "barrier_eV": {"r²SCAN": 1.79, "PBEsol": 1.83, "RPBE": 1.91}, "top_over_the_element_eV": {"r²SCAN": 2.01, "PBEsol": 2.02, "RPBE": 2.41}, "end_over_start_eV": {"r²SCAN": 1.5, "RPBE": 1.58}, "log10_of_the_hop's_rate_per_s": {"100 °C": {"r²SCAN": -11.3, "PBEsol": -11.8, "RPBE": -12.8, "spread": 1.5}, "400 °C": {"r²SCAN": -0.3, "PBEsol": -0.6, "RPBE": -1.1, "spread": 0.8}}, "in_r²SCAN": {"start's_distance_from_the_void_Å": 1.0, "at_the_start": {"neighbours": {"N": {"count": 2, "shortest_Å": 2.33, "mean_Å": 2.37}, "O": {"count": 1, "shortest_Å": 2.45, "mean_Å": 2.45}, "Ti": {"count": 9, "shortest_Å": 2.41, "mean_Å": 2.92}}, "charge_e": -0.77, "volume_Å³": 21.3, "moment_μB": 0.0, "cell's_moment_μB": 0.5}, "host_atoms_displaced_over_1_Å_at_the_start": {"O": 1}, "rise_in_the_cell's_pressure_on_insertion_GPa": 1.05, "estimated_change_at_a_relaxed_volume_eV": {"solution_energy": -0.02, "barrier": 0.01}, "at_the_top": {"neighbours": {"N": {"count": 2, "shortest_Å": 2.11, "mean_Å": 2.28}, "Ti": {"count": 5, "shortest_Å": 2.44, "mean_Å": 2.7}}, "charge_e": -0.26, "volume_Å³": 21.2, "moment_μB": 0.0, "cell's_moment_μB": 0.8}, "moving_most_across_the_top": "the guest", "at_the_end": {"neighbours": {"N": {"count": 1, "shortest_Å": 2.14, "mean_Å": 2.14}, "Ti": {"count": 8, "shortest_Å": 2.49, "mean_Å": 2.79}}, "charge_e": -0.8, "volume_Å³": 22.3, "moment_μB": 0.0, "cell's_moment_μB": 0.1}, "jump_Å": 3.24, "neighbours_left_behind": 8, "other_atoms_that_moved_over_1_Å": ["N 1.8"], "band": [[0.0, 0.0], [0.2, 0.45], [0.5, 0.88], [1.2, 1.6], [1.9, 1.84], [2.5, 1.65], [2.7, 1.63], [3.0, 1.64], [3.2, 1.46]], "other_bands'_tops_eV": ["1.73 (to no well)", "2.17 (unfinished)", "2.74 (unfinished)", "3.66 (unfinished)"], "moved_with_spin": false, "rise_in_the_cell's_pressure_from_start_to_top_GPa": -0.12}}, {"cell": 3, "took_the_site_of_a_host_atom": "O", "solution_energy_eV": {"r²SCAN": 0.65, "PBEsol": 0.66, "RPBE": 1.1}, "barrier_eV": {"r²SCAN": 1.76, "PBEsol": 1.43, "RPBE": 1.42}, "top_over_the_element_eV": {"r²SCAN": 2.41, "PBEsol": 2.08, "RPBE": 2.52}, "end_over_start_eV": {"r²SCAN": 0.62, "PBEsol": 0.71}, "log10_of_the_hop's_rate_per_s": {"100 °C": {"r²SCAN": -10.8, "PBEsol": -6.4, "RPBE": -6.3, "spread": 4.5}, "400 °C": {"r²SCAN": 0.0, "PBEsol": 2.5, "RPBE": 2.5, "spread": 2.5}}, "in_r²SCAN": {"start's_distance_from_the_void_Å": 1.7, "at_the_start": {"neighbours": {"O": {"count": 1, "shortest_Å": 2.36, "mean_Å": 2.36}, "Ti": {"count": 7, "shortest_Å": 2.59, "mean_Å": 2.77}}, "charge_e": -0.91, "volume_Å³": 21.0, "moment_μB": 0.0, "cell's_moment_μB": 0.6}, "host_atoms_displaced_over_1_Å_at_the_start": {"O": 2, "Ti": 1}, "rise_in_the_cell's_pressure_on_insertion_GPa": -0.12, "estimated_change_at_a_relaxed_volume_eV": {"solution_energy": 0.0, "barrier": -0.03}, "at_the_top": {"neighbours": {"N": {"count": 1, "shortest_Å": 2.1, "mean_Å": 2.1}, "O": {"count": 3, "shortest_Å": 2.15, "mean_Å": 2.32}, "Ti": {"count": 7, "shortest_Å": 2.56, "mean_Å": 2.9}}, "charge_e": 0.07, "volume_Å³": 17.0, "moment_μB": 0.0}, "moving_most_across_the_top": "the guest", "at_the_end": {"neighbours": {"N": {"count": 2, "shortest_Å": 2.23, "mean_Å": 2.32}, "O": {"count": 1, "shortest_Å": 2.18, "mean_Å": 2.18}, "Ti": {"count": 8, "shortest_Å": 2.42, "mean_Å": 2.87}}, "charge_e": -0.43, "volume_Å³": 18.2, "moment_μB": 0.0}, "jump_Å": 3.88, "neighbours_left_behind": 7, "other_atoms_that_moved_over_1_Å": ["O 1.9"], "band": [[0.0, 0.0], [0.3, 0.52], [1.2, 0.63], [1.1, 1.23], [2.8, 1.74], [3.3, 1.42], [3.9, 0.62]], "other_bands'_tops_eV": ["1.88", "0.86 (to no well)", "2.13 (to no well)", "2.19 (unfinished)", "2.23 (unfinished)"], "moved_with_spin": false, "rise_in_the_cell's_pressure_from_start_to_top_GPa": 1.27}}, {"cell": 3, "barrier_eV": {"PBEsol": 0.98, "RPBE": 0.84}, "end_over_start_eV": {"PBEsol": 0.29, "RPBE": 0.19}, "log10_of_the_hop's_rate_per_s": {"100 °C": {"r²SCAN": 0.3, "PBEsol": -0.4, "RPBE": 1.5, "spread": 1.9}, "400 °C": {"r²SCAN": 6.1, "PBEsol": 5.8, "RPBE": 6.8, "spread": 1.0}}, "in_r²SCAN": {"start's_distance_from_the_void_Å": 0.3, "at_the_start": {"neighbours": {"N": {"count": 3, "shortest_Å": 2.27, "mean_Å": 2.42}, "O": {"count": 1, "shortest_Å": 2.48, "mean_Å": 2.48}, "Ti": {"count": 9, "shortest_Å": 2.47, "mean_Å": 2.87}}, "charge_e": -0.35, "volume_Å³": 17.1, "moment_μB": 0.0, "cell's_moment_μB": 1.3}, "host_atoms_displaced_over_1_Å_at_the_start": {}, "rise_in_the_cell's_pressure_on_insertion_GPa": 1.16, "estimated_change_at_a_relaxed_volume_eV": {"solution_energy": -0.03, "barrier": -0.02}, "at_the_top": {"neighbours": {"N": {"count": 2, "shortest_Å": 2.31, "mean_Å": 2.43}, "O": {"count": 1, "shortest_Å": 2.15, "mean_Å": 2.15}, "Ti": {"count": 7, "shortest_Å": 2.42, "mean_Å": 2.86}}, "charge_e": -0.07, "volume_Å³": 17.1, "moment_μB": 0.0, "cell's_moment_μB": 0.9}, "moving_most_across_the_top": "the guest", "at_the_end": {"neighbours": {"N": {"count": 2, "shortest_Å": 2.03, "mean_Å": 2.22}, "O": {"count": 1, "shortest_Å": 1.99, "mean_Å": 1.99}, "Ti": {"count": 9, "shortest_Å": 2.52, "mean_Å": 2.89}}, "charge_e": -0.16, "volume_Å³": 17.9, "moment_μB": 0.0, "cell's_moment_μB": 0.7}, "jump_Å": 2.18, "neighbours_left_behind": 8, "other_atoms_that_moved_over_1_Å": [], "band": [[0.0, 0.0], [0.1, 0.07], [0.5, 0.37], [1.0, 0.83], [1.5, 0.52], [1.9, 0.35], [2.2, 0.32]], "other_bands'_tops_eV": ["0.83", "0.84", "0.84", "1.30"], "moved_with_spin": false, "rise_in_the_cell's_pressure_from_start_to_top_GPa": 0.33}}], "run_times": ["a search for paths on the learned potential PET-MAD-S 1.6 (121 atoms): 4,898 s on 16 vCPUs (AMD EPYC).", "r²SCAN relaxations and elastic bands in our DFT code, for a guest in a void, 18 runs (121 atoms): 22 to 162 s each on one H100.", "searches for saddles and their ends with a learned potential, and not DFT, 9 runs (121 atoms): 36 to 192 s each on one shared H100.", "searches for lower electronic states, and single points in r²SCAN, PBEsol and RPBE, in our DFT code, 7 runs (120 to 121 atoms): 60 to 230 s each on one H100.", "a search for paths on the learned potential PET-MAD-S 1.6, 3 runs (121 atoms): 1,816 to 3,235 s each on 4 vCPUs (AMD EPYC).", "r²SCAN relaxation of an element's crystal in our DFT code (1 atoms): 187 s on 8 vCPUs (Intel Xeon).", "PBEsol relaxation of an element's crystal in our DFT code (1 atoms): 28 s on 8 vCPUs (Intel Xeon).", "RPBE relaxation of an element's crystal in our DFT code (1 atoms): 20 s on 8 vCPUs (Intel Xeon).", "searches for lower electronic states, and single points in r²SCAN, PBEsol and RPBE, in our DFT code, 3 runs (120 atoms): 40 to 101 s each on one H200."]}